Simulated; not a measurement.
{"formula": "HfSnSe4", "space_group": "C2/m", "property": "Bader charges", "method": {"name": "r²SCAN+rVV10, with Bader's analysis of the density", "program": "our DFT code", "known_error": "In our tests on over 100 crystals, our DFT code's and VASP's mean charges of an element differed by 0.01 e in the median, and by about 0.3 e at most, in perchlorates, where our DFT code's match a calculation with all the electrons."}, "notes": ["Sites are numbered by element in the order of the structure's list, and are given only where an element's atoms differ by 0.05 e or more.", "A Bader charge is not an oxidation state: in a salt it's usually smaller, and in an alloy it also counts how the atoms share the space.", "Our own script averages the atoms' charges, and gives any maximum of the density on a bond between two like atoms of a non-metal or metalloid to those atoms.", "Electrons between the atoms, as in an electride, count as an atom's unless the density has a maximum there.", "The values leave out spin–orbit coupling."], "caution": "The crystal's structure or ground state is in some doubt; see the notes after the results.", "structure": {"cell": {"a": 12.733, "b": 3.778, "c": 6.645, "beta": 98.77}, "sites": [["Hf", "2a", 0, 0, 0], ["Sn", "2d", 0, 0.5, 0.5], ["Se", "4i", 0.1245, 0, 0.3702], ["Se", "4i", 0.3756, 0, 0.1219]], "relaxed_in": "r²SCAN+rVV10", "starting_structure": "a calculated one from the Alexandria database"}, "values": {"mean_charges_e": {"Hf": 2.11, "Sn": 1.38, "Se": -0.87}, "charges_of_unlike_sites_e": {"Se1": -0.78, "Se2": -0.96}, "mean_basin_volumes_Å3": {"Hf": 13.2, "Sn": 16.6, "Se": 32.1}}, "ground_state": {"method": "r²SCAN+rVV10", "program": "our DFT code", "energy_above_hull_meV_per_atom": 60, "magnetic_order": "none"}, "notes_on_the_results": {"notes": ["The remaining notes are on the crystal's structure and ground state.", "The ground state's bands, in r²SCAN+rVV10, touch or overlap only slightly, and that functional can close a real gap."]}, "run_times": {"this_property": ["Our DFT code, r²SCAN+rVV10 single point with Bader charges (6 atoms, 588 k-points): 12 s on 16 vCPUs (AMD EPYC)."]}}